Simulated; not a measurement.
{"formula": "Zr2Mn3Ge", "space_group": "C2/m", "property": "Bader charges", "method": {"name": "r²SCAN, with Bader's analysis of the density", "program": "our DFT code", "known_error": "In our tests on over 100 crystals, our DFT code's and VASP's mean charges of an element differed by 0.01 e in the median, and by about 0.3 e at most, in perchlorates, where our DFT code's match a calculation with all the electrons."}, "notes": ["Sites are numbered by element in the order of the structure's list, and are given only where an element's atoms differ by 0.05 e or more.", "A Bader charge is not an oxidation state: in a salt it's usually smaller, and in an alloy it also counts how the atoms share the space.", "Our own script averages the atoms' charges, and gives any maximum of the density on a bond between two like atoms of a non-metal or metalloid to those atoms.", "Electrons between the atoms, as in an electride, count as an atom's unless the density has a maximum there.", "The remaining notes are on the crystal's structure and ground state.", "r²SCAN can give a metal moments that are too large, or that the real one lacks, and can choose the wrong order.", "r²SCAN's large moments on Mn made several metals' volumes over 5% too large in our tests."], "caution": "The crystal's structure or ground state is in some doubt; see the notes after the results.", "values": {"mean_charges_e": {"Zr": 1.18, "Mn": -0.39, "Ge": -1.19}, "charges_of_unlike_sites_e": {"Mn1": -0.33, "Mn2": -0.42}, "mean_basin_volumes_Å3": {"Zr": 16.0, "Mn": 15.7, "Ge": 19.9}}, "structure": {"cell": {"a": 8.76, "b": 5.243, "c": 5.2, "beta": 124.03}, "sites": [["Zr", "4i", 0.379, 0, 0.6295], ["Mn", "2a", 0, 0, 0], ["Mn", "4e", 0.25, 0.25, 0], ["Ge", "2c", 0, 0, 0.5]], "relaxed_in": "r²SCAN", "starting_structure": "a calculated one from the Alexandria database"}, "ground_state": {"method": "r²SCAN", "program": "our DFT code", "energy_above_hull_meV_per_atom": 98, "magnetic_order": "ferrimagnetic", "kind_of_order_is_decided_in_this_method": false}, "notes_on_the_results": {"notes": ["The remaining notes are on the crystal's structure and ground state.", "Another structure of this formula, one built by analogy with a form of Zr₂Fe₃Ge, in space group P6_3/mmc, lies 36 meV per atom below the crystal.", "The magnetic order is undecided, since most of the net moment is that of Mn spins, alone or in chains or layers, on which the other spins' couplings largely cancel, and no order was obtained that differs only in that these alternate.", "A non-collinear magnetic order, of which none was calculated, is likely to be lower.", "Against the structure on which the magnetic orders were first compared, the lowest one's relaxation strains the crystal by up to 4.2% and shifts atoms by up to 0.05 Å.", "The starting and relaxed structures are both distorted forms of one more symmetric crystal, but about different axes of it. The given structure, and any values by direction, are those of one domain of that distortion. A mixture of domains, or warmth, could average the distortion out."]}, "run_times": {"this_property": ["Our DFT code, r²SCAN single point with Bader charges (6 atoms, 1,024 k-points, spin-polarised): 63 s on 16 vCPUs (Intel Xeon)."]}}